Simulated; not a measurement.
{"material": "amorphous SiO₂/largely crystalline HfO₂ with an oxide layer of 75% Ca and 25% Sn", "family": "dipole layers between amorphous silica and largely crystalline hafnia", "design": {"dopant": "Sn", "codopant": "Ca", "share": 75}, "added_cations_1e14_per_cm2": {"Ca": 5.44, "Sn": 1.81}, "method": "Learned potentials made this structure. NEP89 quenched the two films, and PET-MAD relaxed them, and then, with every mass set to 25 u, melted the middle of the stack at 5000 K, held it at 3200 K for 4.5 ps, cooled it to 1400 K in 9 ps and then to 100 K, and relaxed it. r²SCAN at 500 eV (PAW, Γ point, dipole correction) then relaxed it for up to 12 steps, towards 0.12 eV/Å. Atoms tagged 0 stayed where the potentials put them, and those tagged 2 moved as one body. The undoped stacks' and crystalline oxides' values were calculated beforehand in the DFT code, with the same PAW files. A threshold shift is the vacuum step of a blank, which is the same stack with a layer of HfO₂, less this stack's.", "check_against_measurements": "This method missed its check: for six elements, differences between mean shifts were 0.32 V off, where 0.25 was allowed and predicting no change gives 0.44. That supports a large change's direction, and not its size. The other quantities are unchecked. No measured shift was compared for Ca. No measured shift was compared for Sn.", "limits": "There is no silicon channel, gate metal or fixed charge, and the layer was put at the interface by hand. The potentials have no explicit long-range electrostatics. PET-MAD's energies favour large dipoles more than r²SCAN's do, so it probably exaggerates differences between layers. The slab's free faces can set its gap. The melt's height is fixed by an assumed volume for each oxide, which the added thickness mostly repeats.", "note": "This is one small glass. Its step scatters from glass to glass by 0.6 to 1.2 V, depending on the layer, so only the mean of many is a prediction. A state's shares are as the DFT code divides it among the atoms, and another division would give other shares.", "zero_of_the_shifts": "The blank only adds HfO₂ to HfO₂, which should shift nothing, yet its vacuum step lies 0.26 ± 0.05 V from that of the stack with no layer, for an unknown cause. So the zero of these shifts is unsure by about that much, and those from the blank were mostly more negative than the measured ones.", "threshold_shift_of_all_cells_V": {"mean": -0.666, "standard_error": 0.08, "cells": 123, "mean_from_the_stack_with_no_layer": -0.394}, "r2SCAN": {"vacuum_step_hafnia_less_silica_eV": -0.806, "slab_gap_eV": 3.684, "highest_filled_state_shares": {"O": 0.96, "Si": 0.02, "Hf": 0.0, "Ca": 0.02, "Sn": 0.0}, "lowest_empty_state_shares": {"O": 0.57, "Si": 0.03, "Hf": 0.1, "Ca": 0.04, "Sn": 0.26}, "threshold_shift_V": -1.048, "largest_force_left_eV_per_angstrom": 0.084, "dopants": {"Ca": {"effective_coordination_number": 4.36, "oxygen_bond_angstrom": 2.353, "share_of_its_oxygens_on_Si": 0.7, "share_of_its_oxygens_on_Hf": 0.3}, "Sn": {"effective_coordination_number": 5.24, "oxygen_bond_angstrom": 2.037, "share_of_its_oxygens_on_Si": 0.3, "share_of_its_oxygens_on_Hf": 0.6}}, "Si_O_Si_bridges": 41, "oxygens_on_one_Si": 14, "O_O_bonds": 0}, "structure_from_the_learned_potentials": {"cell_angstrom": [10.5, 10.5, 29.0], "elements": "O O O O O O O O O O Si O O Si O Si O Si Si Si O O Si O Si Si O O O O O O O O O Si Si Si Si O O O O Si Si Si Si O O O O O O Si O Si Si Si O Si Si O O O Si O O O O O O O Hf O O Hf O O O Hf Hf O Hf O Hf Hf Hf Hf O Hf O O Hf O O O Hf Hf Hf O O O O O O O O O O O O Hf Hf O Hf Hf O O O Hf O O Hf O O O O O Hf O O O O O O Hf O O Hf O O O O Hf Ca O O O Sn O Ca O O O O O Ca Ca Ca Ca O Sn", "tags": "000000101001100110010111001110000001011111110011010100101011101010111111111211222211112211212122112222211112221211221211111121212122122122112222111111111111111111", "positions_angstrom": [[5.554, 1.892, 6.316], [6.562, 4.452, 5.808], [10.26, 9.547, 7.754], [0.335, 1.472, 8.872], [4.855, 10.169, 7.681], [3.696, 0.195, 5.34], [9.124, 4.686, 11.478], [0.95, 10.071, 5.427], [1.092, 8.656, 12.947], [6.982, 8.707, 7.782], [5.445, 3.518, 6.61], [6.477, 9.609, 17.759], [4.59, 0.596, 11.547], [2.313, 3.588, 6.244], [0.058, 5.784, 8.019], [3.34, 7.742, 9.616], [1.832, 5.954, 12.58], [0.138, 5.9, 6.405], [1.889, 1.726, 8.476], [6.507, 9.188, 16.124], [4.656, 7.613, 8.586], [1.867, 7.407, 9.021], [1.858, 5.539, 14.179], [7.76, 3.481, 9.609], [2.177, 0.62, 5.8], [10.296, 10.442, 9.082], [6.697, 3.739, 11.974], [2.056, 0.38, 12.013], [8.801, 2.048, 11.512], [8.821, 9.131, 5.723], [3.919, 3.954, 6.153], [5.776, 3.847, 8.2], [0.394, 7.495, 6.055], [2.238, 0.575, 7.409], [6.264, 9.827, 5.54], [5.726, 9.862, 11.613], [7.304, 8.705, 6.168], [3.173, 0.278, 10.803], [0.712, 6.285, 9.392], [0.382, 5.961, 14.749], [8.819, 0.059, 9.788], [7.11, 5.877, 10.25], [3.295, 9.287, 10.151], [2.687, 5.384, 11.344], [7.601, 5.665, 6.25], [6.919, 4.729, 9.004], [8.591, 0.462, 11.352], [5.212, 8.716, 12.589], [7.612, 5.646, 7.873], [3.657, 6.668, 10.805], [9.173, 5.46, 5.804], [9.757, 10.31, 12.279], [2.057, 3.175, 7.792], [10.387, 9.056, 6.211], [0.686, 9.692, 10.245], [5.102, 0.3, 6.196], [6.731, 3.842, 13.623], [5.566, 8.991, 8.546], [1.571, 5.14, 10.158], [0.762, 9.802, 11.9], [8.115, 3.449, 11.191], [7.103, 7.134, 5.714], [6.184, 5.273, 14.086], [1.957, 2.213, 5.378], [8.634, 6.196, 11.062], [1.336, 4.87, 5.894], [5.954, 9.375, 10.062], [8.2, 7.092, 12.299], [3.685, 4.224, 11.727], [9.902, 6.816, 10.228], [2.859, 1.46, 9.744], [7.161, 0.056, 11.986], [4.74, 3.045, 18.477], [1.28, 1.67, 19.931], [8.316, 6.911, 19.931], [1.284, 7.224, 22.128], [3.088, 6.941, 17.919], [5.816, 2.62, 14.276], [8.283, 5.858, 23.603], [10.034, 4.559, 23.232], [4.786, 1.975, 22.131], [4.786, 5.855, 23.6], [10.075, 5.552, 19.444], [8.176, 4.449, 19.5], [1.403, 2.901, 18.23], [8.341, 8.121, 18.199], [6.532, 9.807, 23.23], [6.536, 4.562, 23.23], [8.318, 1.66, 20.018], [6.533, 0.374, 19.537], [6.532, 8.335, 21.838], [1.3, 6.958, 19.883], [1.283, 1.973, 22.132], [3.102, 9.447, 17.973], [1.282, 8.664, 23.653], [8.282, 0.606, 23.607], [4.728, 8.259, 18.304], [9.996, 0.185, 19.613], [10.032, 9.809, 23.231], [3.035, 3.084, 21.846], [10.034, 3.085, 21.844], [8.281, 8.664, 23.65], [4.787, 3.415, 23.657], [7.919, 8.367, 16.054], [1.264, 9.171, 16.047], [4.719, 4.406, 19.952], [9.23, 0.582, 15.025], [4.78, 0.606, 23.602], [10.034, 8.334, 21.84], [3.034, 8.336, 21.84], [9.986, 9.466, 17.849], [8.283, 7.223, 22.125], [2.974, 5.587, 19.504], [1.269, 9.628, 19.622], [4.783, 7.223, 22.126], [3.035, 4.559, 23.233], [1.291, 4.421, 19.752], [1.284, 5.854, 23.601], [4.736, 6.962, 19.948], [6.436, 5.589, 19.464], [5.928, 4.518, 17.726], [1.1, 2.062, 16.314], [1.357, 8.27, 18.058], [6.511, 7.056, 18.061], [8.284, 3.416, 23.657], [8.221, 9.609, 19.66], [10.031, 5.806, 21.645], [6.505, 1.883, 18.169], [8.284, 1.972, 22.132], [4.803, 1.672, 20.056], [1.283, 3.413, 23.66], [3.026, 0.557, 21.646], [8.242, 3.273, 13.939], [3.034, 5.808, 21.646], [10.029, 0.557, 21.647], [3.056, 0.298, 19.532], [4.783, 8.663, 23.654], [6.531, 0.557, 21.646], [0.12, 0.342, 16.342], [4.857, 9.676, 19.766], [1.281, 0.604, 23.605], [6.535, 5.807, 21.643], [6.536, 3.086, 21.843], [3.032, 9.81, 23.231], [2.988, 8.561, 14.47], [3.116, 6.384, 14.803], [3.173, 1.681, 18.1], [9.923, 1.437, 18.053], [8.384, 2.873, 18.295], [2.025, 3.933, 14.328], [10.236, 3.787, 15.305], [5.12, 8.293, 16.059], [8.23, 2.939, 16.358], [10.161, 4.065, 17.891], [3.038, 4.176, 17.927], [6.382, 0.021, 15.226], [9.679, 7.751, 14.05], [3.567, 2.718, 13.268], [5.797, 6.559, 12.199], [5.023, 5.86, 15.994], [10.053, 6.95, 17.95], [7.518, 1.636, 15.054]]}, "structure_after_r2SCAN": {"cell_angstrom": [10.5, 10.5, 29.0], "elements": "O O O O O O O O O O Si O O Si O Si O Si Si Si O O Si O Si Si O O O O O O O O O Si Si Si Si O O O O Si Si Si Si O O O O O O Si O Si Si Si O Si Si O O O Si O O O O O O O Hf O O Hf O O O Hf Hf O Hf O Hf Hf Hf Hf O Hf O O Hf O O O Hf Hf Hf O O O O O O O O O O O O Hf Hf O Hf Hf O O O Hf O O Hf O O O O O Hf O O O O O O Hf O O Hf O O O O Hf Ca O O O Sn O Ca O O O O O Ca Ca Ca Ca O Sn", "tags": "000000101001100110010111001110000001011111110011010100101011101010111111111211222211112211212122112222211112221211221211111121212122122122112222111111111111111111", "positions_angstrom": [[5.554, 1.892, 6.316], [6.562, 4.452, 5.808], [10.26, 9.547, 7.754], [0.335, 1.472, 8.872], [4.855, 10.169, 7.681], [3.696, 0.195, 5.34], [9.017, 4.693, 11.576], [0.95, 10.071, 5.427], [0.981, 8.59, 12.901], [6.982, 8.707, 7.782], [5.445, 3.518, 6.61], [5.773, 9.328, 17.617], [4.574, 0.548, 11.523], [2.313, 3.588, 6.244], [0.058, 5.784, 8.019], [3.334, 7.685, 9.62], [1.727, 5.877, 12.572], [0.138, 5.9, 6.405], [1.889, 1.726, 8.476], [5.83, 8.985, 15.975], [4.656, 7.613, 8.586], [1.856, 7.373, 9.03], [1.559, 5.267, 14.11], [7.891, 3.536, 9.508], [2.177, 0.62, 5.8], [10.296, 10.442, 9.082], [6.585, 3.588, 11.713], [2.049, 0.326, 12.0], [8.887, 2.082, 11.409], [8.821, 9.131, 5.723], [3.919, 3.954, 6.153], [5.776, 3.847, 8.2], [0.394, 7.495, 6.055], [2.238, 0.575, 7.409], [6.264, 9.827, 5.54], [5.764, 9.88, 11.58], [7.304, 8.705, 6.168], [3.169, 0.215, 10.782], [0.687, 6.266, 9.401], [0.1, 5.789, 14.644], [8.815, 0.043, 9.782], [7.078, 5.864, 10.246], [3.294, 9.226, 10.155], [2.61, 5.316, 11.348], [7.601, 5.665, 6.25], [6.919, 4.729, 9.004], [8.61, 0.506, 11.331], [5.364, 8.683, 12.515], [7.612, 5.646, 7.873], [3.611, 6.595, 10.811], [9.173, 5.46, 5.804], [9.773, 10.378, 12.27], [2.057, 3.175, 7.792], [10.387, 9.056, 6.211], [0.679, 9.669, 10.231], [5.102, 0.3, 6.196], [6.431, 3.621, 13.349], [5.566, 8.991, 8.546], [1.517, 5.093, 10.142], [0.733, 9.773, 11.883], [8.108, 3.433, 11.112], [7.103, 7.134, 5.714], [6.019, 5.078, 13.87], [1.957, 2.213, 5.378], [8.593, 6.192, 11.074], [1.336, 4.87, 5.894], [5.995, 9.427, 10.027], [8.136, 7.123, 12.27], [3.542, 4.106, 11.724], [9.871, 6.773, 10.236], [2.846, 1.418, 9.747], [7.156, 0.174, 11.979], [4.005, 2.739, 18.294], [0.549, 1.343, 19.761], [7.56, 6.581, 19.746], [0.547, 6.88, 21.95], [2.312, 6.664, 17.8], [5.413, 2.444, 13.925], [7.547, 5.514, 23.426], [9.297, 4.215, 23.055], [4.049, 1.631, 21.953], [4.049, 5.512, 23.422], [9.332, 5.226, 19.269], [7.45, 4.121, 19.305], [0.671, 2.593, 18.086], [7.606, 7.834, 18.04], [5.795, 9.464, 23.052], [5.8, 4.218, 23.053], [7.601, 1.344, 19.824], [5.8, 0.069, 19.365], [5.796, 7.991, 21.66], [0.539, 6.628, 19.722], [0.546, 1.629, 21.954], [2.349, 9.148, 17.755], [0.546, 8.32, 23.475], [7.545, 0.262, 23.43], [3.979, 7.948, 18.127], [9.259, -0.124, 19.449], [9.295, 9.466, 23.053], [2.298, 2.741, 21.669], [9.297, 2.741, 21.667], [7.544, 8.321, 23.472], [4.05, 3.071, 23.48], [7.191, 8.092, 15.921], [0.455, 8.782, 15.867], [4.005, 4.083, 19.77], [8.572, 0.141, 14.866], [4.044, 0.262, 23.425], [9.297, 7.991, 21.663], [2.297, 7.992, 21.663], [9.254, 9.166, 17.701], [7.546, 6.879, 21.948], [2.242, 5.262, 19.334], [0.544, 9.308, 19.471], [4.046, 6.88, 21.948], [2.298, 4.215, 23.055], [0.549, 4.099, 19.597], [0.548, 5.51, 23.423], [4.014, 6.636, 19.758], [5.713, 5.275, 19.286], [5.242, 4.19, 17.553], [0.383, 1.78, 16.121], [0.596, 7.932, 17.957], [5.772, 6.738, 17.853], [7.548, 3.072, 23.48], [7.486, 9.293, 19.51], [9.294, 5.462, 21.468], [5.787, 1.588, 18.009], [7.547, 1.629, 21.955], [4.059, 1.347, 19.864], [0.546, 3.069, 23.483], [2.289, 0.213, 21.468], [7.881, 2.952, 13.762], [2.297, 5.464, 21.469], [9.293, 0.213, 21.47], [2.327, -0.021, 19.347], [4.046, 8.32, 23.476], [5.794, 0.214, 21.469], [-0.558, 0.044, 16.198], [4.116, 9.351, 19.571], [0.544, 0.261, 23.427], [5.799, 5.464, 21.465], [5.8, 2.742, 21.666], [2.295, 9.467, 23.053], [2.401, 8.164, 14.704], [2.821, 5.963, 14.878], [2.43, 1.365, 17.919], [9.234, 1.14, 17.886], [7.658, 2.555, 18.089], [1.55, 3.651, 14.112], [9.76, 3.598, 15.104], [4.445, 8.091, 15.892], [7.577, 2.607, 16.159], [9.443, 3.772, 17.711], [2.294, 3.861, 17.792], [5.722, -0.151, 15.124], [9.505, 7.7, 14.06], [3.161, 2.479, 13.098], [5.783, 6.576, 12.139], [4.876, 5.634, 15.778], [9.308, 6.641, 17.784], [6.977, 1.34, 14.78]]}, "run_times": ["melt and quench of 2 cells with the learned potential PET-MAD, 64 runs (162 atoms): 1,901 to 6,134 s each on 4 vCPUs (AMD EPYC, Intel Xeon).", "r²SCAN relaxation, 128 runs (162 atoms): 123 to 1,045 s each on 16 vCPUs (AMD EPYC, Intel Xeon).", "HSE06 single point, 4 runs (162 atoms): 644 to 1,051 s each on 16 vCPUs (Intel Xeon)."]}